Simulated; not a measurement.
{"formula": "Nb3AlC", "space_group": "Cmcm", "property": "optical response and colour of a metal", "method": {"name": "r²SCAN", "program": "dft", "known_error": "In our tests on 21 metals, its reflectance near 633 nm missed the measured one by 4 percentage points in the median, but by 19 to 28 in copper, TiN and AuAl₂, and in an earlier test by 38 in VN."}, "notes": ["The spectrum is that of independent particles, without local fields or spin–orbit coupling. The free electrons' damping isn't calculated, but taken as 0.1 eV. The transitions between bands are smeared by 0.1 eV, and their lifetimes, which would smooth peaks and dips, are left out.", "A reflectance is a flat surface's at normal incidence, and the colour is that of its mirror reflection in daylight. They and ε are means over polarisations. The film is free-standing and has that mean ε, and the sunlight is AM1.5G. The sphere is far smaller than the wavelength, and a value for a range is a mean over photon energy.", "The lowest plasmon is taken as the first energy at which ε₁ rises through zero with an ε₂ under 2, or under 5 if that zero is sharp. The strongest peak of energy loss can lie far higher. Over 8 eV ε₁ often grazes zero, so the plasmon can be many eV wide, and another zero could have counted. Its energy hasn't been tested against measurement."], "values": {"unscreened_plasma_energy_of_free_electrons_eV": 3.4, "least_unscreened_plasma_energy_over_polarisations_eV": 2.26, "polarisation_of_plasmon_and_onset": "along c", "lowest_plasmon_eV": 20.01, "interband_onset_eV": null, "reflectance_percent": {"450 nm": 51, "550 nm": 51, "633 nm": 53, "650 nm": 53}, "permittivity_at_633_nm": {"ε1": 4.1, "ε2": 22}, "interband_ε2": {"0.5 eV": 47, "0.75 eV": 38, "1 eV": 32, "1.25 eV": 28, "1.5 eV": 29, "2 eV": 22, "3 eV": 16, "5 eV": 10}, "colour_CIELAB": {"L*": 77, "a*": 2, "b*": 1, "C*": 2}, "sunlight_absorbed_by_an_opaque_piece_percent": 45, "daylight_through_a_10_nm_film_percent": 22, "width_of_hyperbolic_range_eV": 0.0, "absorption_of_a_small_sphere_in_water_um2_per_um3": {"400 to 700 nm": 13, "700 to 1350 nm": 4.6}, "mean_interband_ε2_from_800_to_2500_nm": 34}, "structure": {"cell": {"a": 3.247, "b": 10.867, "c": 8.532}, "sites": [["Nb", "4c", 0, 0.0462, 0.25], ["Nb", "8f", 0, 0.3687, 0.0468], ["Al", "4c", 0, 0.7453, 0.25], ["C", "4a", 0, 0, 0]], "relaxed_in": "r²SCAN", "starting_structure": "a calculated one from the Alexandria database"}, "ground_state": {"method": "r²SCAN", "program": "dft", "energy_above_hull_meV_per_atom": 5, "magnetic_order": "none"}, "notes_on_the_results": {"notes": ["The free electrons' plasma energy is 3.40 eV (3.8 along a, 2.3 along b and 3.9 along c). The plasmon is given for light polarised along c, where the crystal conducts best. That polarisation's ε₁ first rises through zero at 1.03 eV, but with an ε₂ of 24 that is too damped to count as a plasmon. The lowest zero that is sharp, or has little loss, is the plasmon at 20.01 eV.", "For light polarised along c, the ε₂ of the transitions between bands is already over 1 at 0.3 eV, the lowest energy that is looked at, so no onset is given. A clear window, in which it stays under 1 just above the plasmon, is looked for only where the plasmon lies under 5 eV.", "At 633 nm, by axis, ε is −0.35 + 20i along a, 4.2 + 23i along b and 8.4 + 24i along c.", "The absorption of a small sphere of it in water has no strong, clear peak between 0.5 and 5 eV, but rises to 46 μm² per μm³ by 5 eV. The sphere's plasmon needs ε₁ near −3.5 and a small ε₂.", "From 4.55 eV to 5.77 eV, ε₁ is negative for one polarisation and positive for another, and that is the widest of several such stretches. But to count as hyperbolic it has to be larger in size than ε₂ in both, and no such range is 0.05 eV wide. Within that stretch it comes nearest at 5.36 eV, where ε is −0.27 + 9.3i along a, −1.1 + 9.8i along b and 1.1 + 9.9i along c."]}, "run_times": {"this_property": ["r²SCAN single point with independent-particle optics (10 atoms, 432 k-points, 77 empty bands): 30 min on 4 vCPUs (AMD EPYC)."]}}